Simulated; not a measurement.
{"formula": "CaC2", "space_group": "I4/mmm", "property": "relaxed structure and ground state", "method": {"name": "RPBE", "program": "dft", "in_general": "The crystal is relaxed with density functional theory in a plane-wave PAW code, using RPBE, a GGA functional, with spin. DFT starts from a learned potential's guess (PET-MAD or PET-OMat) where that lies near the starting structure, and from the starting structure too where the guess goes far. A few collinear magnetic orders are tried wherever a moment survives, and the relaxation keeps the starting symmetry unless such an order lowers it. All this is at 0 K, for perfectly ordered crystals, without zero-point energy, spin–orbit coupling, a Hubbard U or long-range dispersion forces."}, "structure": {"cell": {"a": 3.964, "c": 6.447}, "sites": [["Ca", "2a", 0, 0, 0], ["C", "4e", 0, 0, 0.4019]], "relaxed_in": "RPBE", "starting_structure": "a calculated one from the Materials Project", "before_relaxation": {"space_group": "I4/mmm", "cell": {"a": 3.869, "c": 6.404}, "sites": [["Ca", "2a", 0, 0, 0], ["C", "4e", 0, 0, 0.4021]]}}, "values": {"volume_Å3_per_atom": 16.88, "density_g_per_cm3": 2.1, "formation_energy_eV_per_atom": -0.002, "band_gap_eV": 1.62, "least_direct_gap_eV": 2.57, "magnetic_order": "none"}, "notes_on_the_results": {"notes": ["Relaxed CaC₂: space group I4/mmm, 3 atoms in the primitive cell, 16.88 Å³ per atom, 2.10 g/cm³", "Neighbours: Ca has 10 C (2 at 2.59 and 8 at 2.87 Å). C has 1 C at 1.27 Å and 5 Ca (1 at 2.59 and 4 at 2.87 Å). The shortest Ca–Ca distance is 3.96 Å.", "Formation energy: −0.002 eV per atom, from fcc Ca (space group Fm-3m) and graphite (space group P6_3/mmc).", "Magnetism: no moments survive from a start with parallel spins.", "Band gap (RPBE): 1.62 eV, indirect, from a point near k = (0, 0, 0.83) to the zone-boundary point k = (0.5, 0.5, 0). The least direct gap is 2.57 eV, at the zone-boundary point k = (0.5, 0.5, 0). Here k is in the reciprocal axes of the conventional cell."]}, "run_times": {"this_calculation": ["RPBE single point, 2 runs (3 atoms): 3 s (800 k-points) and 4 s (200 k-points, spin-polarised) on 4 vCPUs (Intel Xeon).", "RPBE relaxation (3 atoms, 200 k-points, 6 steps): 4 s on 4 vCPUs (Intel Xeon).", "RPBE single point with band energies, 2 runs (3 atoms, 200 k-points): 3 s (bands at 17 k-points) and 4 s (bands at 105 k-points) on 4 vCPUs.", "Together these used 72 vCPU-seconds."]}}